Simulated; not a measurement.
{"formula": "KYb(SO4)2", "space_group": "P-1", "property": "magnetic ground state among collinear orders", "method": {"name": "r²SCAN", "program": "dft", "known_error": "On compounds of Ce, Yb and the actinides in our tests, it told rightly whether a magnet has a net moment or is an antiferromagnet in 29 of 41, and gave moments to 30 of 43 that have no magnetic order. Its competing phases and elements may have used any of our builds. Put on one zero, their energies agreed within 0.13 meV per atom in nine of ten, but about one magnetic run in fifty ended in another state."}, "notes": ["The moments are spins alone, and a site's is that within a sphere whose radius is about 0.4 of its atom's shortest bond.", "The values with spin–orbit coupling rest on a further run, with no atom moved and the spins started along c. All the others leave it out.", "r²SCAN binds trivalent Yb too weakly, by about 0.6 eV for each Yb atom beyond its usual error, and divalent YbCl₂ by 0.4, in our tests against measurement. It also puts Yb's filled 4f levels too high, which narrows the gap of a compound of divalent Yb or closes it.", "Beside the open 4f shell of trivalent Ce, Eu or Yb, the gap in r²SCAN usually opens at the 4f levels, and was 4 to 8 times too narrow in our tests on five oxides."], "caution": "Some of these results are doubtful; see the notes after them.", "structure": {"cell": {"a": 5.41, "b": 6.777, "c": 8.646, "alpha": 98.14, "beta": 93.23, "gamma": 89.09}, "sites": [["K", "2i", 0.2595, 0.3358, 0.2935], ["Yb", "2i", 0.2114, 0.1963, 0.7731], ["S", "2i", 0.2532, 0.8229, 0.4331], ["S", "2i", 0.2566, 0.7278, 0.9493], ["O", "2i", 0.039, 0.6852, 0.4266], ["O", "2i", 0.0792, 0.6883, 0.0647], ["O", "2i", 0.1744, 0.9673, 0.327], ["O", "2i", 0.1926, 0.9183, 0.894], ["O", "2i", 0.244, 0.5655, 0.8159], ["O", "2i", 0.312, 0.9187, 0.5936], ["O", "2i", 0.4735, 0.7068, 0.3762], ["O", "2i", 0.4892, 0.2625, 0.9773]], "relaxed_in": "r²SCAN", "starting_structure": "a guess, made by putting other elements into another crystal's structure, and relaxing or resizing it with learned potentials"}, "values": {"magnetic_order": "ferromagnetic", "kind_of_order_is_decided_in_this_method": false, "net_moment_μB_per_formula_unit": 1.0, "magnetisation_T": 0.074, "site_moments_μB": {"Yb": 0.92}, "with_spin_orbit": {"sizes_of_spin_moments_μB": {"Yb": 0.85}, "net_spin_moment_μB_per_formula_unit": 0.91}, "without_it_on_the_same_k_points": {"sizes_of_spin_moments_μB": {"Yb": 0.92}, "net_spin_moment_μB_per_formula_unit": 1.0}, "list_of_orders": [{"order": "spins opposed in all of the Yb–Yb pairs at 5.43 Å, none at 5.54 Å, all at 5.62 Å and all at 5.80 Å", "energy_meV_per_magnetic_atom": -0.1}, {"order": "spins opposed in none of the Yb–Yb pairs at 5.43 Å, none at 5.54 Å, none at 5.62 Å and all at 5.80 Å", "energy_meV_per_magnetic_atom": -0.1}, {"order": "spins opposed in none of the Yb–Yb pairs at 5.43 Å, all at 5.54 Å, none at 5.62 Å and all at 5.80 Å", "energy_meV_per_magnetic_atom": 0.0}, {"order": "spins opposed in none of the Yb–Yb pairs at 5.43 Å, none at 5.54 Å, all at 5.62 Å and all at 5.80 Å", "energy_meV_per_magnetic_atom": 0.0}, {"order": "parallel spins", "energy_meV_per_magnetic_atom": 0}]}, "ground_state": {"method": "r²SCAN", "program": "dft", "energy_above_hull_meV_per_atom": 0}, "notes_on_the_results": {"notes": ["By their coarse meshes of k-points, the list's energies can be several meV off.", "The lowest orders that were compared lie within 1 meV per magnetic atom of each other, so in this method the crystal would order only below about 10 K, if at all, unless other pairs of spins couple more strongly.", "The magnetic order is undecided, since the lowest states are too close to rank with confidence. The values are for one of them.", "No state is clearly lower than this one, of those found from 18 collinear starts. The list's distances and energies, per Yb, are from rougher runs with fewer k-points, on the structure to which parallel spins first relaxed. With the two compared states relaxed and with the full k-points, the lowest of them lies 0.2 meV per Yb below this state, which is too little to count. The list leaves out further states, from 0.0 up."]}}